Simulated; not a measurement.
{"property": "core-level binding energies and their shifts (XPS)", "surface": "AlN(0001), with NH₂ on three in four of the top Al atoms and NH₃ on the rest", "species": "The face's own top atoms, with nothing added.", "structure_from": "r²SCAN+rVV10 in our DFT code relaxed it.", "series": ["Core levels of NHx-ended nitrides, changing the nitride", "Core levels of AlN(0001), changing how the surface is ended"], "slab": "The slab was cut from the bulk crystal, with 4 bilayers, and H on three in four of the back's N atoms, which fills its bands. The lowest 2 bilayers and those H are held. The best arrangements from annealing with the learned potential PET-MAD-S were at most 0.01 eV lower in DFT. Here its cell has 60 N, 48 Al and 36 H in all, on 1.00 nm². The slab is undoped, so the field of the crystal's spontaneous polarisation isn't screened by carriers. Its lowest empty level lies at its back, which narrows its gap and can take an adsorbate's electron.", "definition": "A binding energy is the energy that takes one electron out of that atom's core shell, with the other electrons relaxed and the nuclei held, as in the main line of an X-ray photoelectron spectrum (XPS). It counts from the clean face's vacuum level, with the substrate's own lines held where they are on the clean face, as spectra are aligned in practice. A measured spectrum counts from the sample's Fermi level, and so lies several eV lower, so it's the distances between the lines here, the substrate's included, that compare with one. A shift is this line less the other, so that a positive one is a higher binding energy. Its initial-state part is the change in the depth of the shell's Kohn–Sham level without a hole, and its final-state part is the rest, which is negative where the hole is better screened. Satellites, multiplets and vibrations are left out.", "method": "Plane-wave PAW DFT in VASP 6.6.1, in r²SCAN, HSE06 and PBEsol, all on that one structure, with a cutoff of 450 eV, real-space projectors, Gaussian smearing of 0.05 eV, the Γ point, and the Coulomb kernel cut off across the vacuum. The PAW files are N_GW, Al_GW and H. Each energy is the difference of two self-consistent total energies, with and without the hole (ΔSCF). The hole is spherical and has no spin, and the rest of the core is frozen. The runs have no spin. The electron leaves the slab. Our own classical correction turns the thin slab, with a hole in every cell, into a thick solid with one hole. It treats the hole as a charge in a layered dielectric (after Komsa and Pasquarello, Phys. Rev. Lett. 110, 095505, 2013), whose permittivity is the slab's own answer to a field in r²SCAN. With a hole the bands' fillings are held, with few or no empty bands, so VASP's warnings of too few bands and of their order are expected. The energy is minimised until a step gains under 3 meV, or for at most 16 steps (twice, if those still gain over 30), in PBEsol from the ground state's orbitals, and then in each other functional from the last one's. That aims at the state which grows out of the ground state, though where the hole pulls an empty level down, electrons can drift into it. Charges are Bader's, from critic2, and count the hole's own. They're only a rough guide to a shift, since a hole makes its atom's basin swell, and the border between two atoms of one element moves easily. A bond here is a distance within about 0.4 Å of the sum of two covalent radii.", "scale": "The calculation gives only differences, so each functional is made to match one measured line of each element, which no shift depends on: N 1s at 405.52 eV in NH3 gas (as given by Jana and Herbert, 2023); Al 2p3/2 at 72.7 eV from the Fermi level in aluminium (as given by Preobrajenski et al., 2021), with HSE06 made to match r²SCAN on AlCl3 gas instead. ", "known_errors": "Our lab check was on OH, water and small molecules on oxides, half of them on TiO₂. r²SCAN missed 14 measured shifts between two lines of one element in one sample by 0.30 eV on average, or 11% of their mean size (HSE06 by 0.31 eV and PBEsol by 0.29 eV), and by 1.1 at most, and had the right sign in 14 of the 14 of 0.2 eV or more. It missed 4 distances between lines of unlike elements by 0.34 eV on average, or 0.16% (HSE06 by 0.26 eV and PBEsol by 0.53 eV), and by 0.5 at most. That met our own marks. It had no case like this one, with such a species on this sort of substrate, so these values' errors may be larger. The scale of Al is set in a metallic crystal, and carries over to other materials less well. On such scales r²SCAN's binding energies of gases were off from measurements by -0.1 to +0.1 eV for Sn, -1.2 to -0.3 eV for Ti, -1.1 to -0.3 eV for Cr, +0.3 to +0.4 eV for Fe and +0.2 to +0.9 eV for Co (at most 0.3%), and no other element was tested. A distance between such a line and another element's has that error too, and shifts between like compounds should be surer. On the molecules by which we chose the PAW files, r²SCAN's shifts differed on average from those of all-electron PySCF, whose whole core relaxes, by 0.04 eV for N (1%; 8 molecules; 0.02 eV in the final-state part alone) and 0.15 eV for Al (6%; 6 molecules; 0.09 eV in the final-state part alone). In tests on a few insulators and semiconductors, a line moved by 0.03 eV on average and 0.16 at most with the holes twice as far apart, at the same coverage (21 holes, in PBEsol); by 0.03 eV on average and 0.10 at most with a thicker slab (9 holes, in PBEsol); by 0.01 eV on average and 0.08 at most with a finer k-mesh (15 holes, in PBEsol); by 0.03 eV on average and 0.13 at most with a cutoff of 600 eV and exact projectors (9 holes, in r²SCAN). Between our thin slabs of one compound, the distance of the substrate's own lines from each other varies by up to about 0.4 eV (0.7 in SrTiO₃). A line also depends on its structure: bonds 0.02 Å shorter moved one molecule's Hf 4f by 0.22 eV.", "substrate": {"about": "Its own lines are of a hole on one atom near the clean slab's middle, which is only 6 Å under its outermost atoms, moved by their initial-state shifts to the mean of that element's atoms there.", "doubt": "This polar slab has a field of its own, which tilted the inner levels by about 0.38 eV a bilayer in a PBEsol test of one ending. That lowers the top's lines against the substrate's own by roughly 0.55 eV, which isn't taken out, and can be most of a shift.", "binding_energy_eV": {"Al 2p3/2": {"r²SCAN": 77.44, "HSE06": 77.35, "PBEsol": 77.28}, "N 1s": {"r²SCAN": 400.7, "HSE06": 400.76, "PBEsol": 400.84}}, "standard_deviation_of_those_atoms'_levels_in_r²SCAN_eV": {"Al": 0.2, "N": 0.01}, "electronic_permittivity_in_the_slab's_middle_in_r²SCAN": 4.3}, "lines": [{"line": "N 1s", "atom": "N1", "which_is": "N bonded to 2 H and Al", "atoms_like_it_with_itself": 9, "bond_lengths_ang": {"H": [1.01, 1.01], "Al": [1.85]}, "hydrogen_bonds": ["accepted from N, 1.99 Å from the H", "accepted from N, 2.36 Å from the H", "donated to N, 2.28 Å from the H", "donated to N, 2.36 Å from the H", "accepted from N, 2.08 Å from the H"], "height_over_the_clean_face's_outermost_heavy_atom_ang": 0.0, "binding_energy_eV": {"r²SCAN": 401.5, "HSE06": 401.48, "PBEsol": 401.56}, "shifts": [{"from": "the substrate's own line", "eV": {"r²SCAN": 0.8, "HSE06": 0.72, "PBEsol": 0.72}, "initial-state_part_in_r²SCAN_eV": -0.11, "final-state_part_in_r²SCAN_eV": 0.91}], "in_r²SCAN": {"bader_charge_without_and_with_the_hole_e": [-1.57, -1.4], "range_of_the_like_atoms'_initial-state_shifts_from_this_one_eV": [-0.13, 0.11], "correction_for_the_hole's_images_already_included_eV": 3.26}}, {"line": "Al 2p3/2", "atom": "Al2", "which_is": "Al bonded to 4 N", "atoms_like_it_with_itself": 12, "bond_lengths_ang": {"N": [1.85, 1.9, 1.9, 1.9]}, "height_over_the_clean_face's_outermost_heavy_atom_ang": -1.8, "binding_energy_eV": {"r²SCAN": 77.08, "HSE06": 76.99, "PBEsol": 76.93}, "shifts": [{"from": "the substrate's own line", "eV": {"r²SCAN": -0.36, "HSE06": -0.37, "PBEsol": -0.35}, "initial-state_part_in_r²SCAN_eV": -0.54, "final-state_part_in_r²SCAN_eV": 0.18}], "in_r²SCAN": {"bader_charge_without_and_with_the_hole_e": [2.41, 2.71], "range_of_the_like_atoms'_initial-state_shifts_from_this_one_eV": [-0.07, 0.3], "correction_for_the_hole's_images_already_included_eV": 3.08}}, {"line": "N 1s", "atom": "N3", "which_is": "N bonded to 3 H and Al", "atoms_like_it_with_itself": 3, "bond_lengths_ang": {"H": [1.02, 1.03, 1.04], "Al": [1.93]}, "hydrogen_bonds": ["donated to N, 1.90 Å from the H", "donated to N, 1.99 Å from the H", "donated to N, 2.06 Å from the H"], "height_over_the_clean_face's_outermost_heavy_atom_ang": 0.0, "binding_energy_eV": {"r²SCAN": 403.39, "HSE06": 403.43, "PBEsol": 403.27}, "shifts": [{"from": "the substrate's own line", "eV": {"r²SCAN": 2.69, "HSE06": 2.67, "PBEsol": 2.43}, "initial-state_part_in_r²SCAN_eV": 1.48, "final-state_part_in_r²SCAN_eV": 1.21}], "in_r²SCAN": {"bader_charge_without_and_with_the_hole_e": [-1.55, -1.45], "correction_for_the_hole's_images_already_included_eV": 3.24}}, {"line": "N 1s", "atom": "N4", "which_is": "N bonded to 4 Al", "atoms_like_it_with_itself": 12, "bond_lengths_ang": {"Al": [1.87, 1.87, 1.89, 1.9]}, "height_over_the_clean_face's_outermost_heavy_atom_ang": -2.5, "binding_energy_eV": {"r²SCAN": 400.5, "HSE06": 400.55, "PBEsol": 400.65}, "shifts": [{"from": "the substrate's own line", "eV": {"r²SCAN": -0.21, "HSE06": -0.21, "PBEsol": -0.2}, "initial-state_part_in_r²SCAN_eV": -0.34, "final-state_part_in_r²SCAN_eV": 0.13}], "in_r²SCAN": {"bader_charge_without_and_with_the_hole_e": [-2.4, -1.76], "range_of_the_like_atoms'_initial-state_shifts_from_this_one_eV": [-0.02, 0.07], "correction_for_the_hole's_images_already_included_eV": 3.04}}], "agreement_of_the_functionals": {"shifts_whose_sign_they_agree_on": 4, "shifts_whose_sign_they_disagree_on": 0, "their_mean_span": "0.09 eV, or 9% of the shifts' mean size"}, "structure": {"about": "In Å, with z along the outward normal. The atoms with lines are numbered, and the slab's nearest atoms follow.", "cell_ang": [[10.752, 0.0, 0.0], [-5.376, 9.311, 0.0], [0.0, 0.0, 22.0]], "atoms": ["N1 0.00 0.00 0.00", "Al2 -0.12 -0.10 -1.84", "N3 2.51 1.53 -0.03", "N4 1.65 3.00 -2.51", "H -0.86 0.10 0.53", "H 0.66 -0.58 0.50", "H 3.29 0.98 0.34", "H 1.61 1.14 0.27", "H 2.58 2.54 0.24", "Al 1.66 3.00 -4.38", "Al 2.56 1.45 -1.96", "Al 2.56 4.53 -1.87", "N -1.02 -1.65 -2.48", "N -1.02 1.44 -2.47", "N 1.67 -0.12 -2.48", "Al -0.14 3.00 -1.87", "H -0.23 2.05 0.31", "H -0.12 -2.30 0.49", "H 4.59 3.26 0.57", "H 3.11 -1.14 0.53", "H 1.76 -2.11 0.49", "H 0.53 3.44 0.47", "H 5.24 0.82 0.46", "N 2.61 4.42 -0.01", "H -2.78 -0.81 0.34", "N 5.04 -0.05 -0.01", "H -2.26 1.88 0.58", "N -2.76 1.22 -0.01"]}, "run_times": ["the ground state of a slab in VASP, in PBEsol and then r²SCAN and then HSE06, with its answer to a field (144 atoms): 666 s on 16 vCPUs (AMD EPYC).", "a core hole of a slab in VASP, in PBEsol and then r²SCAN and then HSE06, 6 runs (144 atoms): 360 to 595 s each on 16 vCPUs (AMD EPYC, Intel Xeon)."]}